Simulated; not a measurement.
{"formula": "Ag4NiF7", "space_group": "P-1", "property": "band gap", "method": {"name": "HSE06, without phonons or spin–orbit coupling", "program": "dft", "known_error": "In our tests HSE06 left no gap in two magnets that are measured to have one of about 1 eV or more."}, "notes": ["The calculation keeps the crystal's symmetry, so it could miss a gap that needs orbitals or charges to order, or atoms to pair.", "The remaining notes are on the crystal's structure and ground state.", "r²SCAN+U can choose the wrong magnetic order, or give one to a crystal that really has none."], "caution": "The crystal's structure or ground state is in some doubt; see the notes after the results.", "structure": {"cell": {"a": 3.868, "b": 5.321, "c": 8.202, "alpha": 74.99, "beta": 80.71, "gamma": 86.68}, "sites": [["Ag", "2i", 0.2637, 0.8289, 0.3873], ["Ag", "2i", 0.4725, 0.4017, 0.18], ["Ni", "1a", 0, 0, 0], ["F", "1d", 0.5, 0, 0], ["F", "2i", 0.0094, 0.365, 0.859], ["F", "2i", 0.092, 0.8951, 0.7765], ["F", "2i", 0.29, 0.2955, 0.477]], "relaxed_in": "r²SCAN+U (U = 2.4 eV on Ni)", "starting_structure": "a calculated one from the Alexandria database"}, "values": {"band_gap_eV": 0.0, "sizes_of_the_largest_moments_within_atomic_spheres_μB": {"Ni": 1.75}}, "ground_state": {"method": "r²SCAN+U", "program": "dft", "energy_above_hull_meV_per_atom": 39, "band_gap_eV": 0.0, "magnetic_order": "antiferromagnetic"}, "notes_on_the_results": {"notes": ["The remaining notes are on the crystal's structure and ground state.", "The crystal's relaxation began in space group C2/m with 12 atoms in the primitive cell, and didn't keep that symmetry.", "Against the structure on which the magnetic orders were first compared, the lowest one's relaxation strains the crystal by up to 6.5% and shifts atoms by up to 0.24 Å.", "The ground state's Fermi level lies about 0.2 eV below a gap of about 1.4 eV, with 2 holes between them for every 24 atoms.", "The crystal comes out as a metal with its U, which suits insulators: a U favours moments, and an order of charges or orbitals that would open a gap can be missed."]}, "run_times": {"this_property": ["HSE06 single point with band energies, 2 runs (24 atoms, 45 k-points, bands at 13 k-points, spin-polarised): 2.4 to 3.5 min each on 16 vCPUs (AMD EPYC).", "PBEsol+U single point, 2 runs (24 atoms, 12 k-points, spin-polarised): 12 to 15 s each on 4 vCPUs (AMD EPYC).", "PBEsol+U search for the lowest filling of the orbitals (24 atoms, 12 k-points, spin-polarised, light settings): 16 s on 4 vCPUs (AMD EPYC).", "Together these used 98 vCPU-minutes."]}}